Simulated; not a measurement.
{"material": "amorphous Al₈₇Si₁₃ oxide", "family": "amorphous high-κ oxides", "design": {"base": "Al", "second": "Si", "second_percent": 13, "third": null, "third_percent": 0, "fourth": null, "fourth_percent": 0, "nitrogen": 0}, "nominal_atomic_percent": {"Al": 33.92, "O": 61.01, "Si": 5.07}, "method": "The learned potential PET-MAD-S 1.6 cooled 6 melts of about 100 atoms (starting temperature 3000 to 3500 K) at 66 to 77 K/ps, with its pressure corrected to DFT's, to 45% of their starting temperature, and then to 300 K in a few ps. r²SCAN+rVV10 then relaxed each glass's atoms and volume at 0 K. Springs kept the hot anions from pairing. So fast a quench leaves more disorder than a real glass has, and the composition may really crystallise or unmix. VASP then calculated the cells in r²SCAN+rVV10 at one k-point, without spin. A cell counts as relaxed if no force is over 0.15 eV/Å. A learned potential proposes how the ions follow a strain or a field, and directions in which it slides are pinned. That can leave one cell's modulus a fifth too high. The moduli are Voigt's averages, an upper bound. Neighbours are counted within 1.32 times the cation's usual distance to its three nearest anions, and their means are over the cations. The mean bond length averages each kind of bond's median. The formation energy is from the elements' crystals and molecules, whose runs had their own cutoff and k-meshes, with no correction. The electrons' responses are plain r²SCAN's. The spectrum is of independent electrons on a finer mesh, with the empty bands raised by HSE06's shift. Tauc's line is fitted where α is 30,000 to 200,000 per cm, and no gap is given where it ends well below the cells' lowest transitions. The index is at 633 nm, from ε∞ in a finite field, with that spectrum's dispersion.", "check_against_measurements": {"summary": "Against measurements on dense films and bulk glasses of oxides and oxynitrides, this method's mean error, and its root-mean-square error in a change, were: density 1% low and 5% (45 cases); Young's modulus 18% low and 21% (29 cases); index 1% high and 3% (34 cases); dielectric constant κ 3% low and 37% (76 cases); Tauc gap 13% low and 23% (31 cases, and 1 with no value). Over amorphous materials of all sorts, they were 1% high and 2% for 50 bond lengths, and 1% high and 13% for 53 coordination numbers. No formation energy or thermal conductivity was compared.", "properties": {"density": {"bar": "met", "least_change_taken_as_resolved": "12%"}, "Young's modulus": {"bar": "missed, with an error in a change of 21% (23% among films), against a bar of 11% and 64% for predicting no change", "least_change_taken_as_resolved": "26%"}, "refractive index": {"bar": "missed, with an error in a change of 4.1% among films, against a bar of 3.5% and 19% for predicting no change", "least_change_taken_as_resolved": "7%"}, "dielectric constant κ": {"bar": "missed, with an error in a change of 37% (45% among films), against a bar of 15% and 90% for predicting no change", "least_change_taken_as_resolved": "57%"}, "Tauc gap": {"bar": "missed, with an error in a change of 23%, against a bar of 9% and 39% for predicting no change", "least_change_taken_as_resolved": "26%"}, "mean bond length": {"bar": "missed, with an error in a change of 2.7% among films, against a bar of 2% and 22% for predicting no change", "least_change_taken_as_resolved": "4%"}, "mean coordination number": {"bar": "missed, with an error in a change of 13% (15% among films), against a bar of 10% and 69% for predicting no change", "least_change_taken_as_resolved": "17%"}}}, "density_g_per_cm3": {"mean": 3.057, "standard_error": 0.021, "cells": 6}, "youngs_modulus_gpa": {"mean": 143.11, "standard_error": 4.373, "cells": 6}, "refractive_index": {"mean": 1.651, "standard_error": 0.006, "cells": 4}, "static_dielectric_constant": {"mean": 7.786, "standard_error": 0.108, "cells": 4}, "tauc_gap_ev": {"mean": 5.766, "standard_error": 0.072, "cells": 4}, "mean_coordination": {"mean": 4.547, "standard_error": 0.035, "cells": 6}, "mean_bond_length_angstrom": {"mean": 1.793, "standard_error": 0.005, "cells": 6}, "formation_energy_ev_per_atom": {"mean": -3.174, "standard_error": 0.005, "cells": 6}, "reuss_lower_bound_on_youngs_modulus_gpa": 132.866, "neighbours": {"Al": {"O": {"number": 4.618, "median_distance_angstrom": 1.814}}, "O": {"Al": {"number": 2.574, "median_distance_angstrom": 1.814}, "Si": {"number": 0.333, "median_distance_angstrom": 1.629}}, "Si": {"O": {"number": 4.067, "median_distance_angstrom": 1.629}}}, "spectrum": {"note": "Near and below the gap it includes the defect states that so fast a quench leaves.", "photon_energy_ev": [4.8, 5.3, 5.8, 6.3, 6.8, 7.3, 7.8, 8.3, 8.8], "epsilon_2": [0.0, 0.001, 0.032, 0.081, 0.193, 0.357, 0.542, 0.766, 0.956]}, "notes_on_the_results": {"remarks": ["HSE06's highest filled and lowest empty levels at Γ, which may be a defect's, lie 5.29, 5.86, 4.90, 5.70 eV apart in the cells. It puts the six levels on each side of the gap 1.15 eV further apart, on average, than r²SCAN does.", "Tauc's line is fitted to the cells' mean r²SCAN spectrum of independent electrons, raised by that much, where α is 30,000 to 200,000 cm⁻¹. α first reaches 10,000 cm⁻¹ at 6.25 eV and 100,000 cm⁻¹ at 7.70 eV.", "The cells' own indices are 1.660, 1.642, 1.640, 1.664, and those cells' mean density is 3.064 g/cm³."]}, "run_times": ["melt and quench on the learned potential PET-MAD-S 1.6, 6 runs (100 atoms): 3,841 to 6,827 s each on 4 vCPUs (AMD EPYC, Intel Xeon).", "r²SCAN+rVV10 relaxation in VASP, 6 runs (100 atoms): 199 to 306 s each on 16 vCPUs (AMD EPYC, Intel Xeon).", "r²SCAN response to a field in VASP, 4 runs (100 atoms): 423 to 1,139 s each on 16 vCPUs (AMD EPYC, Intel Xeon).", "r²SCAN+rVV10 force constants in VASP, 4 runs (100 atoms): 353 to 454 s each on 16 vCPUs (AMD EPYC, Intel Xeon).", "r²SCAN+rVV10 elastic constants in VASP, 6 runs (100 atoms): 523 to 879 s each on 16 vCPUs (AMD EPYC, Intel Xeon).", "HSE06 levels in VASP, 4 runs (100 atoms): 69 to 143 s each on 16 vCPUs (AMD EPYC, Intel Xeon).", "r²SCAN optical spectrum in VASP, 4 runs (100 atoms): 275 to 528 s each on 16 vCPUs (AMD EPYC, Intel Xeon)."]}